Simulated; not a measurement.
{"formula": "Er2O2Se", "space_group": "P-3m1", "property": "Bader charges", "method": {"name": "r²SCAN, with Bader's analysis of the density", "program": "our DFT code", "known_error": "In our tests on ten compounds of lanthanides with 4f in the core, our DFT code's charge on the lanthanide was 0.03 to 0.08 e higher than VASP's, and no other element's differed by more."}, "notes": ["A Bader charge is not an oxidation state: in a salt it's usually smaller, and in an alloy it also counts how the atoms share the space.", "Our own script averages the atoms' charges, and gives any maximum of the density on a bond between two like atoms of a non-metal or metalloid to those atoms.", "The remaining notes are on the crystal's structure and ground state.", "Er is calculated as trivalent, with its 4f electrons held in the core, so their moment and levels are left out. Its PAW file is pslibrary's, regenerated with an added f projector that was set by agreement with VASP.", "The gap in r²SCAN is usually too narrow, but the 4f levels that are left out, above all Pr's and Tb's, can really lie inside a wide gap, and make the real one narrower still."], "structure": {"cell": {"a": 3.779, "c": 6.724}, "sites": [["Er", "2d", "1/3", "2/3", 0.2918], ["O", "2d", "1/3", "2/3", 0.6253], ["Se", "1a", 0, 0, 0]], "relaxed_in": "r²SCAN", "starting_structure": "a measured one from the Crystallography Open Database"}, "values": {"mean_charges_e": {"Er": 2.09, "O": -1.42, "Se": -1.34}, "mean_basin_volumes_Å3": {"Er": 13.5, "O": 13.8, "Se": 28.6}}, "ground_state": {"method": "r²SCAN", "program": "our DFT code", "energy_above_hull_meV_per_atom": 0, "magnetic_order_without_4f_moments": "none"}, "notes_on_the_results": {"notes": ["The remaining notes are on the crystal's structure and ground state.", "An estimate puts this formula's other structure higher. It rests on a stored DFT result in VASP's r²SCAN, shifted by a fit to the scale of our DFT code's r²SCAN. Only the shift depends on a structure that a learned potential relaxed."]}, "run_times": {"this_property": ["Our DFT code, r²SCAN single point with Bader charges (5 atoms, 576 k-points): 6 s on 4 vCPUs (AMD EPYC)."]}}